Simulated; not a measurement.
{"formula": "Ag2Mg2F7", "space_group": "Fd-3m", "property": "optical response and colour of a metal", "method": {"name": "r²SCAN", "program": "dft", "known_error": "In our tests on 21 metals, its reflectance near 633 nm missed the measured one by 4 percentage points in the median, but by 19 to 28 in copper, TiN and AuAl₂, and in an earlier test by 38 in VN."}, "notes": ["The spectrum is that of independent particles, without local fields or spin–orbit coupling. The free electrons' damping isn't calculated, but taken as 0.1 eV. The transitions between bands are smeared by 0.1 eV, and their lifetimes, which would smooth peaks and dips, are left out.", "A reflectance is a flat surface's at normal incidence, and the colour is that of its mirror reflection in daylight. They and ε are means over polarisations. The film is free-standing and has that mean ε, and the sunlight is AM1.5G. The sphere is far smaller than the wavelength, and a value for a range is a mean over photon energy.", "These are the figures of the magnetic order that is given, and can change much with that order. The plasma energy and colour can be far off if the moments are false.", "The lowest plasmon is taken as the first energy at which ε₁ rises through zero with an ε₂ under 2, or under 5 if that zero is sharp. The strongest peak of energy loss can lie far higher.", "The remaining notes are on the crystal's structure and ground state.", "Without a U, r²SCAN can turn an insulating oxide or halide with moments into a metal.", "r²SCAN can give a metal moments that are too large, or that the real one lacks, and can choose the wrong order."], "caution": "The crystal's structure or ground state is in some doubt; see the notes after the results.", "structure": {"origin_choice": 2, "cell": {"a": 10.264}, "sites": [["Ag", "16c", 0, 0, 0], ["Mg", "16d", 0.5, 0.5, 0.5], ["F", "8a", 0.125, 0.125, 0.125], ["F", "48f", 0.4243, 0.125, 0.125]], "relaxed_in": "r²SCAN", "starting_structure": "a calculated one from the Alexandria database"}, "values": {"unscreened_plasma_energy_of_free_electrons_eV": 0.46, "lowest_plasmon_eV": 0.97, "interband_onset_eV": null, "width_of_clear_window_above_plasmon_eV": 0.69, "reflectance_percent": {"450 nm": 5, "550 nm": 5, "633 nm": 3, "650 nm": 2}, "permittivity_at_633_nm": {"ε1": 1.9, "ε2": 0.16}, "interband_ε2": {"0.5 eV": 4.4, "0.75 eV": 1.3, "1 eV": 0.26, "1.25 eV": 0.0, "1.5 eV": 0.12, "2 eV": 0.16, "3 eV": 0.7, "5 eV": 0.89}, "colour_CIELAB": {"L*": 25, "a*": -7, "b*": -3, "C*": 8}, "sunlight_absorbed_by_an_opaque_piece_percent": 91, "daylight_through_a_10_nm_film_percent": 95, "absorption_of_a_small_sphere_in_water_um2_per_um3": {"400 to 700 nm": 4.5, "700 to 1350 nm": 1.9}, "mean_interband_ε2_from_800_to_2500_nm": 0.77}, "ground_state": {"method": "r²SCAN", "program": "dft", "energy_above_hull_meV_per_atom": 15, "magnetic_order": "ferromagnetic"}, "notes_on_the_results": {"notes": ["With the transitions between bands, the lowest plasmon lies at 0.97 eV, where the mean ε₁ rises through zero and ε₂, with the free electrons' part, is 0.42.", "Up to 8 eV, the mean ε₂ of the transitions between bands has local peaks of 1.1 at 1.7 eV, 0.77 at 2.8 eV and 0.91 at 5.0 eV. It is already over 1 at 0.3 eV, the lowest energy that is looked at, so no onset is given. But it falls under 1 higher up. Counting only energies below 5 eV, it stays there longest from 1.74 eV, and that stretch ends at 9.14 eV. It stays under 1 from the plasmon up to 1.65 eV, which is a clear window of 0.69 eV.", "Between 0.5 and 5 eV, a small sphere of it in water absorbs with its most prominent peak at 0.62 eV, where its cross-section for each volume is 30 μm² per μm³ and ε is −2.9 + 2.0i. The sphere's plasmon needs ε₁ near −3.5 and a small ε₂.", "The remaining notes are on the crystal's structure and ground state.", "The Ag ions lie on a symmetry axis and, by a rough count from the net moment, may have their d level partly filled, and no run started from a Jahn–Teller distortion that alternates from ion to ion. So r²SCAN could have missed a gap that needs such a distortion, or an order of the orbitals or charges.", "The ground state's Fermi level lies about 0.1 eV below a gap of about 3.1 eV, with 2 holes between them for every 22 atoms."]}, "run_times": {"this_property": ["r²SCAN single point with independent-particle optics (22 atoms, 8×8×8 k-mesh, 87 empty bands, spin-polarised): 8.5 min on 16 vCPUs (AMD EPYC)."]}}